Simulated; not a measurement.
{"formula": "Ac2CdN2Br2", "space_group": "C2/m", "property": "band gap", "method": {"name": "HSE06, without phonons or spin–orbit coupling, but for the values that name the coupling", "program": "dft", "known_error": "In our tests on 150 semiconductors to which it gave 1 to 4 eV, HSE06 missed the measured gap by 0.3 eV on average, and was up to about 1 eV too narrow in ionic ones."}, "notes": ["HSE06's band edges were sought on its k-mesh, at points where the ground state's bands lie at or near their edges, and where its own levels pointed to a narrower gap. So a place that symmetry doesn't fix is usually taken from those bands, and is only rough.", "The change that spin–orbit coupling makes to the gap is from HSE06 made self-consistent with it.", "Coordinates of k are in the reciprocal axes of the conventional cell."], "structure": {"cell": {"a": 12.157, "b": 4.095, "c": 8.272, "beta": 121.5}, "sites": [["Cd", "2a", 0, 0, 0], ["Ac", "4i", 0.1954, 0, 0.7738], ["N", "4i", 0.1871, 0, 0.0665], ["Br", "4i", 0.4191, 0, 0.6276]], "relaxed_in": "r²SCAN+rVV10", "starting_structure": "a calculated one from the Alexandria database"}, "values": {"band_gap_eV": 3.47, "gap_type": "indirect", "valence_top_at": "near k = (1, 0.36, 0)", "conduction_bottom_at": "Γ", "least_direct_gap_eV": 3.74, "least_direct_gap_at": "Γ", "band_gap_with_spin_orbit_eV": 3.43, "least_direct_gap_with_spin_orbit_eV": 3.7}, "ground_state": {"method": "r²SCAN+rVV10", "program": "dft", "energy_above_hull_meV_per_atom": 12, "band_gap_eV": 2.87, "band_gap_with_spin_orbit_eV": 2.83, "magnetic_order": "none"}, "run_times": {"this_property": ["HSE06 single point with band energies, 2 runs (7 atoms): 13 s (24 k-points, bands at 2 k-points) and 24 s (72 k-points, bands at 9 k-points) on 16 vCPUs (Intel Xeon).", "HSE06+SOC single point with band energies (7 atoms, 24 k-points, bands at 2 k-points): 3.7 min on 32 vCPUs (Intel Xeon).", "Together these used 2.1 vCPU-hours."]}}